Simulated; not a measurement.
{"formula": "CuInF6", "space_group": "C2/m", "property": "Bader charges", "method": {"name": "r²SCAN+rVV10, with Bader's analysis of the density", "program": "our DFT code", "known_error": "In our tests on over 100 crystals, our DFT code's and VASP's mean charges of an element differed by 0.01 e in the median, and by about 0.3 e at most, in perchlorates, where our DFT code's match a calculation with all the electrons."}, "notes": ["A Bader charge is not an oxidation state: in a salt it's usually smaller, and in an alloy it also counts how the atoms share the space.", "Our own script averages the atoms' charges, and gives any maximum of the density on a bond between two like atoms of a non-metal or metalloid to those atoms.", "The remaining notes are on the crystal's structure and ground state.", "Without a U, the gap in r²SCAN+rVV10 of a compound with moments on an open d shell can be several times too narrow.", "r²SCAN+rVV10 can choose the wrong magnetic order, or give one to a crystal that really has none."], "caution": "The crystal's structure or ground state is in some doubt; see the notes after the results.", "values": {"mean_charges_e": {"Cu": 1.78, "In": 2.23, "F": -0.67}, "mean_basin_volumes_Å3": {"Cu": 7.0, "In": 11.3, "F": 13.3}}, "structure": {"cell": {"a": 5.035, "b": 8.075, "c": 4.945, "beta": 103.21}, "sites": [["Cu", "2a", 0, 0, 0], ["In", "2d", 0, 0.5, 0.5], ["F", "4i", 0.2596, 0, 0.7849], ["F", "8j", 0.2139, 0.1557, 0.2448]], "relaxed_in": "r²SCAN+rVV10", "starting_structure": "a calculated one from the Alexandria database"}, "ground_state": {"method": "r²SCAN+rVV10", "program": "our DFT code", "energy_above_hull_meV_per_atom": 68, "magnetic_order": "antiferromagnetic"}, "notes_on_the_results": {"notes": ["The remaining notes are on the crystal's structure and ground state.", "Another structure of this formula, one from Alexandria in space group R-3, lies 56 meV per atom below the crystal."]}, "run_times": {"this_property": ["Our DFT code, r²SCAN+rVV10 single point with Bader charges (16 atoms, 189 k-points, spin-polarised): 26 s on 16 vCPUs (AMD EPYC)."]}}